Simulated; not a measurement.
{"formula": "Ti8CrGe2", "space_group": "Immm", "property": "magnetic ground state among collinear orders", "method": {"name": "r²SCAN", "program": "dft", "known_error": "On metals of V to Ni other than oxides and halides in our tests, it told rightly whether a magnet has a net moment or is an antiferromagnet in 82 of 96, made strong magnets' net moments 14% too large on average, and gave moments to 13 of 22 that have no magnetic order. Its competing phases and elements may have used any of our builds. Put on one zero, their energies agreed within 0.13 meV per atom in nine of ten, but about one magnetic run in fifty ended in another state."}, "notes": ["The moments are spins alone, and a site's is that within a sphere whose radius is about 0.4 of its atom's shortest bond.", "A label such as Ti1 counts that element's sites, in the structure's order.", "r²SCAN puts the magnetic metals Cr, Fe and Co too low in energy beside many of their compounds, so one that has been made can seem unstable, most of all where that element is among its competing phases.", "Plain r²SCAN's moments in the antiferromagnetic metals that we tested were about right where the measured ones are large, but 1 to 2 μB too high where those are about 2 μB or less. Plain r²SCAN also gives moments, small or large, to many metals that have no magnetic order."], "caution": "Some of these results are doubtful; see the notes after them.", "structure": {"cell": {"a": 4.556, "b": 6.002, "c": 12.92}, "sites": [["Ti", "4g", 0, 0.261, 0], ["Ti", "4i", 0, 0, 0.1763], ["Ti", "8l", 0, 0.2332, 0.3658], ["Cr", "2b", 0, 0.5, 0.5], ["Ge", "4j", 0.5, 0, 0.3136]], "relaxed_in": "r²SCAN", "starting_structure": "a calculated one from the Alexandria database"}, "values": {"magnetic_order": "antiferromagnetic", "kind_of_order_is_decided_in_this_method": true, "net_moment_μB_per_formula_unit": 0.0, "site_moments_μB": {"Ti1": [0.38, -0.38], "Ti2": [0.81, -0.81], "Ti3": [0.24, -0.24], "Cr": [0.79, -0.79]}, "list_of_orders": [{"order": "the ground state's order (spins opposed in all of the Cr–Ti3 pairs at 2.37 Å, none of the Ti1–Ti2 pairs at 2.74 Å, all of the Cr–Ti1 pairs at 2.76 Å, none of the Ti3–Ti3 pairs at 2.79 Å and all of the Cr–Ti2 pairs at 3.20 Å)", "energy_meV_per_magnetic_atom": -29}, {"order": "spins opposed in all of the Cr–Ti3 pairs at 2.37 Å, none of the Ti1–Ti2 pairs at 2.74 Å, all of the Cr–Ti1 pairs at 2.76 Å, all of the Ti3–Ti3 pairs at 2.79 Å and all of the Cr–Ti2 pairs at 3.20 Å (1.0 μB on Cr)", "energy_meV_per_magnetic_atom": -25}, {"order": "spins opposed in half of the Ti1–Ti2 pairs at 2.74 Å, all of the Cr–Ti1 pairs at 2.76 Å and half of the Cr–Ti2 pairs at 3.20 Å (0.2 to 0.8 μB on only half of the Ti and 0.3 μB on Cr)", "energy_meV_per_magnetic_atom": -9.6}, {"order": "spins opposed in none of the Ti1–Ti2 pairs at 2.74 Å, all of the Cr–Ti1 pairs at 2.76 Å and all of the Cr–Ti2 pairs at 3.20 Å (0.3 μB on only half of the Ti and 0.5 μB on Cr)", "energy_meV_per_magnetic_atom": 0}]}, "ground_state": {"method": "r²SCAN", "program": "dft", "energy_above_hull_meV_per_atom": 100}, "notes_on_the_results": {"notes": ["By their coarse meshes of k-points, the list's energies can be several meV off.", "Spins are opposed in all of the Cr–Ti2 pairs at 3.22 Å and in all of the Ti2–Ti2 pairs at 4.22 Å. The spins form alternating (100) layers, 2.3 Å apart.", "This is the lowest state found from 26 collinear starts. The list's distances and energies, per magnetic atom, are from rougher runs with fewer k-points, on the structure relaxed from parallel spins. With the two compared states relaxed and with the full k-points, this state lies 32 meV per magnetic atom below the state that parallel spins led to. Some spins of a parallel start turned over by themselves, so there is no relaxed parallel state to compare with. The list leaves out further states, from +3.6 up. The atoms that count as magnetic here are 1/4 of the Ti and all of the Cr."]}}